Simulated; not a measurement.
{"formula": "NbCo2Rh", "space_group": "P4/mmm", "property": "optical response and colour of a metal", "method": {"name": "r²SCAN", "program": "dft", "known_error": "In our tests on 21 metals, its reflectance near 633 nm missed the measured one by 4 percentage points in the median, but by 19 to 28 in copper, TiN and AuAl₂, and in an earlier test by 38 in VN."}, "notes": ["The spectrum is that of independent particles, without local fields or spin–orbit coupling. The free electrons' damping isn't calculated, but taken as 0.1 eV. The transitions between bands are smeared by 0.1 eV, and their lifetimes, which would smooth peaks and dips, are left out.", "A reflectance is a flat surface's at normal incidence, and the colour is that of its mirror reflection in daylight. They and ε are means over polarisations. The film is free-standing and has that mean ε, and the sunlight is AM1.5G. The sphere is far smaller than the wavelength, and a value for a range is a mean over photon energy.", "These are the figures of the magnetic order that is given, and can change much with that order. The plasma energy and colour can be far off if the moments are false.", "The lowest plasmon is taken as the first energy at which ε₁ rises through zero with an ε₂ under 2, or under 5 if that zero is sharp. The strongest peak of energy loss can lie far higher. Over 8 eV ε₁ often grazes zero, so the plasmon can be many eV wide, and another zero could have counted. Its energy hasn't been tested against measurement.", "The remaining notes are on the crystal's structure and ground state.", "r²SCAN puts the magnetic metals Cr, Fe and Co too low in energy beside many of their compounds, so one that has been made can seem unstable, most of all where that element is among its competing phases.", "r²SCAN can give a metal moments that are too large, or that the real one lacks, and can choose the wrong order."], "structure": {"cell": {"a": 3.705, "c": 3.79}, "sites": [["Nb", "1a", 0, 0, 0], ["Co", "2e", 0, 0.5, 0.5], ["Rh", "1c", 0.5, 0.5, 0]], "relaxed_in": "r²SCAN", "starting_structure": "a calculated one from the Alexandria database"}, "values": {"unscreened_plasma_energy_of_free_electrons_eV": 4.31, "least_unscreened_plasma_energy_over_polarisations_eV": 4.03, "polarisation_of_plasmon_and_onset": "none, as they are those of the mean ε", "lowest_plasmon_eV": 13.87, "interband_onset_eV": null, "reflectance_percent": {"450 nm": 66, "550 nm": 65, "633 nm": 66, "650 nm": 66}, "permittivity_at_633_nm": {"ε1": 13, "ε2": 52}, "interband_ε2": {"0.5 eV": 26, "0.75 eV": 19, "1 eV": 17, "1.25 eV": 26, "1.5 eV": 37, "2 eV": 51, "3 eV": 31, "5 eV": 8.8}, "colour_CIELAB": {"L*": 85, "a*": 0, "b*": -1, "C*": 1}, "sunlight_absorbed_by_an_opaque_piece_percent": 38, "daylight_through_a_10_nm_film_percent": 7, "width_of_hyperbolic_range_eV": 0.0, "absorption_of_a_small_sphere_in_water_um2_per_um3": {"400 to 700 nm": 6.3, "700 to 1350 nm": 1.9}, "mean_interband_ε2_from_800_to_2500_nm": 24}, "ground_state": {"method": "r²SCAN", "program": "dft", "energy_above_hull_meV_per_atom": 42, "magnetic_order": "ferromagnetic"}, "notes_on_the_results": {"notes": ["The free electrons' plasma energy is 4.31 eV (4.4 across c and 4.0 along c). The mean ε₁ first rises through zero at 0.72 eV, but with an ε₂ of 24 that is too damped to count as a plasmon. The lowest zero that is sharp, or has little loss, is the plasmon at 13.87 eV.", "Up to 8 eV, the mean ε₂ of the transitions between bands has a local peak of 54 at 1.8 eV. It is already over 1 at 0.3 eV, the lowest energy that is looked at, so no onset is given. A clear window, in which it stays under 1 just above the plasmon, is looked for only where the plasmon lies under 5 eV.", "At 633 nm, by axis, ε is 21 + 55i across c and −1.3 + 47i along c.", "Between 0.5 and 5 eV, a small sphere of it in water absorbs with its most prominent peak at 0.80 eV, where its cross-section for each volume is 3.3 μm² per μm³ and ε is 2.9 + 21i for the polarisation that absorbs most. By 5 eV that cross-section has risen further, to 47. The sphere's plasmon needs ε₁ near −3.5 and a small ε₂.", "From 1.92 eV to 2.05 eV, ε₁ is negative for one polarisation and positive for another, and that is the widest of several such stretches. But to count as hyperbolic it has to be larger in size than ε₂ in both, and no such range is 0.05 eV wide. Within that stretch it comes nearest at 1.96 eV, where ε is 21 + 55i across c and −1.3 + 46i along c."]}, "run_times": {"this_property": ["r²SCAN single point with independent-particle optics (4 atoms, 3,888 k-points, 972-point k-mesh for the optics, 72 bands, k·p interpolation between the k-points, spin-polarised): 3.0 min on 4 vCPUs (Intel Xeon)."]}}